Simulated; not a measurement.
{"title": "The residual resistivity of Ru2Al3 (Os2Al3 type) with C between the sites, 6.0 for each 100 of all its sites", "composition, at.%": {"Al": 56.6, "Ru": 37.7, "C": 5.7}, "the perfect crystal": "Ru2Al3 (Os2Al3 type), I4/mmm (139)", "series": ["The residual resistivity of Ru2Al3 (Os2Al3 type) with C between the sites", "The residual resistivity of Ru2Al3 (Os2Al3 type) with defects, about 6 for each 100 of all the crystal's sites", "The residual resistivity of conductors with C between the sites, about 6 for each 100 of all the crystal's sites"], "method": "The Kubo–Greenwood formula, summed by our own script on the levels and velocities of plane-wave PAW DFT in VASP 6.6.1, in r²SCAN, PBEsol and LDA, all on structures that PBEsol relaxed at 520 eV on 2×2×2 k-points. Each method has one self-consistent run on each cell, on 8 other inequivalent k-points, at 400 eV, with a Gaussian smearing of 0.1 eV and the PBE PAW datasets C, Al and Ru. The runs have no spin, and no moments were tried. A periodic cell conducts perfectly by itself, so each one's conductivity, as a mean over directions, was summed with an added scattering rate η of 0.1 to 0.5 eV (a Lorentzian's half width), and fitted to 1/(ρ + aη) + cη. The result is the cells' mean ρ, and the extrapolation is our own. The atoms are at rest, so it leaves out phonons, as well as grain boundaries, surfaces, spin–orbit coupling and localisation beyond the cell.", "structures found by": "Three supercells of different shapes each had 120 Al and 80 Ru sites. In each, 12 C atoms were put at random, but at least 2.45 Å apart, on images of one place. That place is the lowest that the learned potential PET-MAD found for a lone one, by relaxing it from 8 holes and points between neighbours. Each cell was shaken and relaxed on PET-MAD, and PBEsol then relaxed its atoms and its cell. The disorder is frozen in, and wasn't annealed. We didn't calculate whether the crystal would hold so much, or would hold it in this form, so a real film may instead have other defects, clusters or a second phase.", "our tests": "We compared about 680 of our results with about 3 defects for each 100 sites, in PBEsol, with the dilute limit by another method and program, which they needn't match exactly. In hosts with ample carriers, about 530 defects with no spin gave a median of 0.99 times that limit, with four fifths between 0.78 and 1.22 times, and all between 0.3 and 2.5. Another 70 weak scatterers, whose limit is under 5 µΩ·cm, gave 0.8 to 2.3 times, and 34 that were run with spin 0.2 to 1.9. In semimetals and other hosts with few carriers, 46 gave 0.1 to 3.3 times. That leaves out the cases that we call unresolved and ten whose guests lay in another place, and no larger amount was compared. The functionals share these errors, so their spread is no bound on them.", "lab check": "This method narrowly passed its lab check on crystals. r²SCAN (or PBEsol, for three with moments) was off by a factor of 1.32 on average, where our limit for passing is 1.35, against the measured residual resistivities of 21 crystals with 2 to 26% of vacancies or solutes. It gave 0.6 to 1.3 times the measured value, but 3.5 times for one nitride whose perfect crystal is unstable. It put in the right order all ten pairs that differ only in amount, and whose measured values differ by over 20%. None had interstitials or exchanged atoms, and none was of NiAl, TiN, Ru, Mo, Rh or Ir.", "results": {"r²SCAN": {"the residual resistivity, in µΩ·cm": 187, "the same from each cell alone, µΩ·cm": [229, 136, 195], "the same from η of 0.2 to 0.6 eV, µΩ·cm": 217, "the same for the perfect crystal, which should give zero, µΩ·cm": 1.3, "states at the Fermi level, per eV and atom": 0.28, "the perfect crystal's states there": 0.24}, "PBEsol": {"the residual resistivity, in µΩ·cm": 180, "the same from each cell alone, µΩ·cm": [202, 150, 188], "the same from η of 0.2 to 0.6 eV, µΩ·cm": 210, "the same for the perfect crystal, which should give zero, µΩ·cm": 1.5, "states at the Fermi level, per eV and atom": 0.3, "the perfect crystal's states there": 0.26}, "LDA": {"the residual resistivity, in µΩ·cm": 175, "the same from each cell alone, µΩ·cm": [201, 143, 183], "the same from η of 0.2 to 0.6 eV, µΩ·cm": 205, "the same for the perfect crystal, which should give zero, µΩ·cm": 1.5, "states at the Fermi level, per eV and atom": 0.31, "the perfect crystal's states there": 0.26}}, "the methods' range, as % of their mean": 7, "the resistivity over the number of defects for each 100 of all the sites, µΩ·cm": {"r²SCAN": 31, "PBEsol": 30, "LDA": 29}, "each element's rough share of the states at the Fermi level within the atoms' spheres, in r²SCAN, %": {"Al": 9, "Ru": 79, "C": 12}, "the relaxed cells, in PBEsol": {"density, g/cm³": 6.84, "the perfect crystal's density, g/cm³": 6.97, "swelling over the perfect crystal with as many sites, % by volume (unsure by 0.5 points or more)": 3.3, "a guest's mean number of host atoms within 1.25 times its distance from the second nearest": {"Al": 2.0, "Ru": 4.0}, "the largest principal strain of any cell against the perfect crystal, at equal volumes, % (unsure by up to 2 points)": 1.4, "rms move of the atoms from their sites, Å": 0.15, "shortest and typical distance from an atom of the first element to the nearest of the second, Å": {"C–C": [3.09, 3.54], "C–Ru": [2.08, 2.11], "C–Al": [1.9, 1.93], "Ru–Ru": [2.92, 3.01], "Ru–Al": [2.47, 2.52], "Al–Al": [2.55, 2.67]}}, "the first cell": {"vectors, Å": [[12.543, -6.224, 0.0], [-6.265, -12.434, 0.0], [0.0, 0.0, -14.283]], "atoms, Å": [["C", -4.68, -9.31, -7.14], ["C", 4.71, -6.22, -7.14], ["C", -4.61, -9.32, -14.28], ["C", 9.38, -10.85, -7.14], ["C", 7.82, -6.26, -14.28], ["C", -1.55, -12.4, 0.0], ["C", 3.15, -10.88, 0.0], ["C", 1.56, -6.23, -7.14], ["C", -1.59, -6.23, 0.0], ["C", -1.53, -9.31, -7.14], ["C", 1.52, -15.59, -14.28], ["C", -3.1, -13.94, -7.14], ["Al", 4.68, -17.16, -7.14], ["Al", 4.71, -17.14, -9.9], ["Al", 4.71, -17.14, -4.38], ["Al", -1.15, -14.0, -7.14], ["Al", -1.49, -13.96, -9.97], ["Al", -1.49, -13.96, -4.31], ["Al", 1.67, -14.02, -7.14], ["Al", 1.64, -14.04, -9.94], ["Al", 1.64, -14.04, -4.35], ["Al", 3.46, -15.63, -14.28], ["Al", 3.21, -15.62, -2.82], ["Al", 3.21, -15.62, -11.46], ["Al", 4.71, -13.98, -7.14], ["Al", 4.73, -14.03, -9.91], ["Al", 4.73, -14.03, -4.38], ["Al", 6.01, -15.59, -14.28], ["Al", 6.26, -15.57, -2.85], ["Al", 6.26, -15.57, -11.43], ["Al", 7.79, -13.61, -7.14], ["Al", 7.86, -13.95, -9.93], ["Al", 7.86, -13.95, -4.36], ["Al", -4.78, -11.24, -7.14], ["Al", -4.69, -10.93, -9.93], ["Al", -4.69, -10.93, -4.35], ["Al", -3.48, -12.48, 0.0], ["Al", -3.17, -12.41, -2.78], ["Al", -3.17, -12.41, -11.5], ["Al", -1.46, -11.25, -7.14], ["Al", -1.53, -10.96, -9.97], ["Al", -1.53, -10.96, -4.32], ["Al", 0.38, -12.46, 0.0], ["Al", 0.13, -12.47, -2.78], ["Al", 0.13, -12.48, -11.5], ["Al", 1.62, -11.01, -7.14], ["Al", 1.59, -10.91, -9.95], ["Al", 1.59, -10.91, -4.33], ["Al", 3.26, -12.81, 0.0], ["Al", 3.17, -12.51, -2.8], ["Al", 3.17, -12.51, -11.48], ["Al", 4.64, -10.97, -7.14], ["Al", 4.7, -10.9, -9.96], ["Al", 4.7, -10.9, -4.33], ["Al", 6.2, -12.46, 0.0], ["Al", 6.25, -12.46, -2.79], ["Al", 6.25, -12.46, -11.5], ["Al", 7.44, -10.82, -7.14], ["Al", 7.76, -10.85, -9.97], ["Al", 7.76, -10.85, -4.31], ["Al", -2.7, -9.32, 0.0], ["Al", -3.06, -9.32, -2.8], ["Al", -3.06, -9.32, -11.48], ["Al", -1.55, -7.39, -7.14], ["Al", -1.54, -7.7, -9.93], ["Al", -1.54, -7.7, -4.35], ["Al", 0.15, -9.28, 0.0], ["Al", 0.03, -9.33, -2.8], ["Al", 0.03, -9.33, -11.49], ["Al", 1.59, -8.17, -7.14], ["Al", 1.57, -7.82, -9.92], ["Al", 1.57, -7.82, -4.36], ["Al", 3.15, -8.95, -14.28], ["Al", 3.15, -9.31, -2.81], ["Al", 3.15, -9.31, -11.47], ["Al", 4.67, -8.16, -7.14], ["Al", 4.66, -7.79, -9.93], ["Al", 4.66, -7.79, -4.36], ["Al", 6.21, -9.3, -14.28], ["Al", 6.21, -9.29, -2.78], ["Al", 6.21, -9.29, -11.51], ["Al", 7.78, -7.8, -7.14], ["Al", 7.79, -7.79, -9.92], ["Al", 7.79, -7.79, -4.36], ["Al", 9.39, -9.34, 0.0], ["Al", 9.37, -9.33, -2.76], ["Al", 9.37, -9.34, -11.52], ["Al", 10.92, -7.76, -7.14], ["Al", 10.93, -7.81, -9.94], ["Al", 10.93, -7.81, -4.34], ["Al", 9.02, -12.37, 0.0], ["Al", 9.36, -12.43, -2.78], ["Al", 9.36, -12.43, -11.5], ["Al", -1.24, -4.54, -7.14], ["Al", -1.55, -4.63, -9.97], ["Al", -1.55, -4.63, -4.31], ["Al", 0.36, -6.18, -14.28], ["Al", 0.07, -6.17, -2.82], ["Al", 0.07, -6.17, -11.46], ["Al", 1.57, -4.28, -7.14], ["Al", 1.61, -4.55, -9.94], ["Al", 1.61, -4.55, -4.34], ["Al", 3.11, -6.14, -14.28], ["Al", 3.11, -6.19, -2.82], ["Al", 3.11, -6.19, -11.46], ["Al", 4.79, -4.29, -7.14], ["Al", 4.68, -4.58, -9.93], ["Al", 4.68, -4.58, -4.35], ["Al", 5.87, -6.19, -14.28], ["Al", 6.21, -6.19, -2.82], ["Al", 6.21, -6.19, -11.46], ["Al", 7.87, -4.65, -7.14], ["Al", 7.85, -4.7, -9.91], ["Al", 7.85, -4.7, -4.37], ["Al", 9.77, -6.28, -14.28], ["Al", 9.43, -6.26, -2.8], ["Al", 9.43, -6.26, -11.48], ["Al", 0.01, -3.1, -14.28], ["Al", -0.02, -3.12, -2.78], ["Al", -0.02, -3.12, -11.51], ["Al", 1.21, -1.54, -7.14], ["Al", 1.51, -1.53, -9.97], ["Al", 1.51, -1.53, -4.31], ["Al", 3.03, -3.08, -14.28], ["Al", 3.13, -3.02, -2.79], ["Al", 3.13, -3.02, -11.49], ["Al", 5.86, -3.14, -14.28], ["Al", 6.26, -3.13, -2.8], ["Al", 6.26, -3.13, -11.49], ["Al", 12.51, -6.27, -14.28], ["Al", 12.52, -6.23, -2.8], ["Al", 12.51, -6.23, -11.49], ["Ru", 4.74, -17.15, -12.73], ["Ru", 4.74, -17.15, -1.55], ["Ru", -1.56, -13.91, -12.78], ["Ru", -1.56, -13.91, -1.51], ["Ru", 1.62, -14.11, -12.79], ["Ru", 1.62, -14.11, -1.49], ["Ru", 3.18, -15.59, -5.62], ["Ru", 3.18, -15.59, -8.66], ["Ru", 4.74, -14.05, -12.73], ["Ru", 4.74, -14.05, -1.56], ["Ru", 6.35, -15.57, -5.64], ["Ru", 6.35, -15.57, -8.64], ["Ru", 7.84, -14.05, -12.78], ["Ru", 7.84, -14.05, -1.51], ["Ru", -4.7, -10.82, -12.78], ["Ru", -4.7, -10.82, -1.5], ["Ru", -3.11, -12.47, -5.62], ["Ru", -3.11, -12.47, -8.67], ["Ru", -1.49, -10.92, -12.77], ["Ru", -1.49, -10.92, -1.52], ["Ru", 0.08, -12.46, -5.57], ["Ru", 0.08, -12.46, -8.71], ["Ru", 1.65, -10.89, -12.78], ["Ru", 1.65, -10.89, -1.51], ["Ru", 3.16, -12.47, -5.59], ["Ru", 3.16, -12.47, -8.69], ["Ru", 4.67, -10.89, -12.78], ["Ru", 4.67, -10.89, -1.5], ["Ru", 6.25, -12.43, -5.59], ["Ru", 6.25, -12.43, -8.69], ["Ru", 7.77, -10.86, -12.75], ["Ru", 7.77, -10.86, -1.54], ["Ru", -3.1, -9.34, -5.67], ["Ru", -3.1, -9.34, -8.61], ["Ru", -1.51, -7.72, -12.76], ["Ru", -1.51, -7.72, -1.52], ["Ru", -0.05, -9.37, -5.63], ["Ru", -0.05, -9.37, -8.65], ["Ru", 1.58, -7.75, -12.71], ["Ru", 1.58, -7.75, -1.57], ["Ru", 3.11, -9.39, -5.59], ["Ru", 3.11, -9.39, -8.69], ["Ru", 4.67, -7.72, -12.72], ["Ru", 4.67, -7.72, -1.56], ["Ru", 6.21, -9.33, -5.58], ["Ru", 6.21, -9.33, -8.7], ["Ru", 7.8, -7.72, -12.8], ["Ru", 7.8, -7.72, -1.49], ["Ru", 9.37, -9.36, -5.64], ["Ru", 9.37, -9.36, -8.64], ["Ru", 10.97, -7.83, -12.75], ["Ru", 10.97, -7.83, -1.54], ["Ru", 9.41, -12.35, -5.61], ["Ru", 9.41, -12.35, -8.67], ["Ru", -1.58, -4.71, -12.79], ["Ru", -1.58, -4.71, -1.49], ["Ru", 0.09, -6.17, -5.63], ["Ru", 0.09, -6.17, -8.65], ["Ru", 1.58, -4.62, -12.73], ["Ru", 1.58, -4.62, -1.55], ["Ru", 3.13, -6.18, -5.68], ["Ru", 3.13, -6.18, -8.6], ["Ru", 4.64, -4.62, -12.71], ["Ru", 4.64, -4.62, -1.57], ["Ru", 6.19, -6.21, -5.64], ["Ru", 6.19, -6.21, -8.64], ["Ru", 7.83, -4.7, -12.81], ["Ru", 7.83, -4.7, -1.47], ["Ru", 9.36, -6.27, -5.62], ["Ru", 9.36, -6.27, -8.67], ["Ru", -0.01, -3.08, -5.58], ["Ru", -0.01, -3.08, -8.7], ["Ru", 1.53, -1.54, -12.74], ["Ru", 1.53, -1.53, -1.55], ["Ru", 3.16, -3.0, -5.63], ["Ru", 3.16, -3.0, -8.66], ["Ru", 0.07, -15.54, -5.58], ["Ru", 0.07, -15.54, -8.7], ["Ru", 12.49, -6.24, -5.59], ["Ru", 12.49, -6.24, -8.69]]}, "run_times": ["relaxations with the learned potential PET-MAD, and not DFT, 5 runs (56 to 212 atoms): 22 to 37 s each on 4 vCPUs (AMD EPYC, Intel Xeon).", "PBEsol relaxation, in VASP, 4 runs (200 to 212 atoms): 628 to 1,560 s each on 32 vCPUs (AMD EPYC, Intel Xeon).", "r²SCAN single point with optical matrix elements, in VASP, 6 runs (200 to 212 atoms): 723 to 2,449 s each on 32 vCPUs (AMD EPYC, Intel Xeon).", "PBEsol single point with optical matrix elements, in VASP, 6 runs (200 to 212 atoms): 829 to 1,600 s each on 32 vCPUs (AMD EPYC, Intel Xeon).", "LDA single point with optical matrix elements, in VASP, 6 runs (200 to 212 atoms): 675 to 2,158 s each on 32 vCPUs (AMD EPYC, Intel Xeon)."]}